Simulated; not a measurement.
{"formula": "Cu2OI", "space_group": "I-42d", "property": "magnetic ground state among collinear orders", "method": {"name": "r²SCAN", "program": "dft", "known_error": "On oxides and halides that come out as metals without a U in our tests, it told rightly whether a magnet has a net moment or is an antiferromagnet in 25 of 44, and gave moments to 32 of 38 that have no magnetic order. Its competing phases and elements may have used any of our builds. Put on one zero, their energies agreed within 0.13 meV per atom in nine of ten, but about one magnetic run in fifty ended in another state."}, "notes": ["The moments are spins alone, and a site's is that within a sphere whose radius is about 0.4 of its atom's shortest bond.", "The values with spin–orbit coupling rest on a further run, with no atom moved and the spins started along c. All the others leave it out.", "r²SCAN binds monovalent Cu in oxides too weakly against divalent Cu and the metal, by about 0.1 eV for each Cu atom in our test against measurement. So it makes Cu₂O unstable against CuO and Cu, though the real one is stable. r²SCAN binds monovalent Cu in halides too weakly against divalent Cu and the metal, by 0.3 to 0.5 eV for each Cu atom in our tests against measurement. So it makes the real CuCl, CuBr and CuI unstable, and halides with less Cu too stable.", "Without a U, r²SCAN can turn an insulating oxide or halide with moments into a metal.", "r²SCAN can give a metal moments that are too large, or that the real one lacks, and can choose the wrong order."], "caution": "Some of these results are doubtful; see the notes after them.", "values": {"magnetic_order": "ferromagnetic", "kind_of_order_is_decided_in_this_method": true, "net_moment_μB_per_formula_unit": 1.0, "magnetisation_T": 0.16, "site_moments_μB": {"Cu": 0.33, "O": 0.17, "I": 0.14}, "spin_polarisation_at_fermi_level_percent": -100, "whole_band_gap_of_the_insulating_spin_eV": 1.88, "with_spin_orbit": {"sizes_of_spin_moments_μB": {"Cu": 0.32, "O": 0.17}, "net_spin_moment_μB_per_formula_unit": 0.97}, "without_it_on_the_same_k_points": {"sizes_of_spin_moments_μB": {"Cu": 0.33, "O": 0.17}, "net_spin_moment_μB_per_formula_unit": 1.0}, "list_of_orders": [{"order": "parallel spins", "energy_meV_per_magnetic_atom": 0}, {"order": "spins opposed in none of the Cu–Cu pairs at 2.68 Å, half at 3.30 Å and all at 5.69 Å", "energy_meV_per_magnetic_atom": 12.4}, {"order": "spins opposed in none of the Cu–Cu pairs at 2.68 Å, all at 3.30 Å and none at 5.69 Å", "energy_meV_per_magnetic_atom": 16.1}, {"order": "spins opposed in half of the Cu–Cu pairs at 2.68 Å, 1/4 at 3.30 Å and half at 5.69 Å", "energy_meV_per_magnetic_atom": 31}, {"order": "spins opposed in all of the Cu–Cu pairs at 2.68 Å, half at 3.30 Å and none at 5.69 Å (0.2 μB on Cu)", "energy_meV_per_magnetic_atom": 39}]}, "structure": {"cell": {"a": 5.148, "c": 10.791}, "sites": [["Cu", "8d", 0.0732, 0.25, 0.125], ["O", "4a", 0, 0, 0], ["I", "4b", 0, 0, 0.5]], "relaxed_in": "r²SCAN", "starting_structure": "a guess, made by putting other elements into a known structure and scaling its cell"}, "ground_state": {"method": "r²SCAN", "program": "dft", "energy_above_hull_meV_per_atom": 141}, "notes_on_the_results": {"notes": ["By their coarse meshes of k-points, the list's energies can be several meV off.", "The polarisation is averaged over about 0.1 eV, and is negative since it favours the minority spin.", "The crystal's relaxation moved far from the starting structure.", "This is the lowest state found from eight collinear starts. The list's distances and energies, per Cu, are from rougher runs with fewer k-points, on the structure relaxed from parallel spins. With the full k-points, and relaxed only where that promised a gain, the best other state lies 13.8 meV per Cu higher. The list leaves out further states, from +34 up.", "It is a half-metal, with its gap in the majority spin."]}}